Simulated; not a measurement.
{"formula": "RbHgSe", "space_group": "Pmm2", "property": "refractive index and optical absorption", "method": {"name": "r²SCAN+rVV10 by independent particles, moved to HSE06's gap, without excitons, local fields, phonons or spin–orbit coupling", "program": "dft", "known_error": "In our tests on 54 crystals with direct gaps over 1.2 eV, it missed the refractive index measured below the gap by 3% on average, while Abbe numbers were about a quarter too high, and absorption near the edge was often only half the measured."}, "notes": ["If p, d or f levels of Hg form a band edge, spin–orbit coupling mixes them, which can brighten a weak or forbidden transition, though not one that parity forbids, and can shrink the spread between polarisations.", "The onsets share the error of HSE06's gap. In our tests on 150 semiconductors to which it gave 1 to 4 eV, HSE06 missed the measured gap by 0.3 eV on average, and was up to about 1 eV too narrow in ionic ones.", "Coordinates of k are in the reciprocal axes of the conventional cell.", "The remaining notes are on the crystal's structure and ground state.", "The gap in r²SCAN+rVV10 is typically 20 to 30% too narrow, by our tests.", "With spin–orbit coupling a gap in r²SCAN+rVV10 is usually too narrow, so it needn't be nearer the real one than the gap without."], "caution": "Some of these results are doubtful; see the notes after them.", "structure": {"cell": {"a": 4.878, "b": 10.7, "c": 4.845}, "sites": [["Rb", "2g", 0, 0.2432, 0], ["Hg", "1c", 0.5, 0, 0.4892], ["Hg", "1d", 0.5, 0.5, 0.8297], ["Se", "2h", 0.5, 0.2277, 0.4965]], "relaxed_in": "r²SCAN+rVV10", "starting_structure": "a calculated one from the Alexandria database"}, "values": {"refractive_index_at_long_wavelengths": 2.07, "electronic_permittivity": 4.3, "refractive_index_at_589_nm": 2.25, "refractive_index_at_589_nm_by_polarisation": {"along a": 1.88, "along b": 2.82, "along c": 1.94}, "birefringence_at_long_wavelengths": 0.689, "birefringence_at_589_nm": 0.94, "abbe_number": null, "onset_of_direct_absorption_at_1_per_μm_eV": 2.77, "onset_above_band_gap_eV": 0.38, "onset_of_direct_absorption_at_10_per_μm_eV": 3.23, "direct_absorption_at_589_nm_per_μm": 0, "efficiency_of_an_ideal_solar_cell_0.5_μm_thick_by_direct_absorption_percent": 7.2}, "ground_state": {"method": "r²SCAN+rVV10", "program": "dft", "energy_above_hull_meV_per_atom": 126, "magnetic_order": "none"}, "notes_on_the_results": {"notes": ["Every transition is moved up by 0.54 eV, which makes the least direct gap 2.59 eV, as in HSE06. The band gap in HSE06 is 2.39 eV, and without phonons nothing is absorbed between the two.", "The transition across r²SCAN+rVV10's least direct gap, at the zone-boundary point k = (0, 0.5, 0), is weak: its Kane energy 2|p|²/m is 0.37 eV, as a mean over polarisations (0.00 along a, 1.1 along b and 0.00 along c). The first transition at that point whose mean Kane energy is 1 eV or more lies 0.60 eV higher.", "Some polarisation reaches 1 per μm at 2.66 eV, and at 3.10 eV all of them do, a spread of 0.43 eV. By axis, it is first reached at 2.79 eV along a, 2.66 eV along b and 3.10 eV along c.", "Up to 10 eV, the mean ε₂, smoothed by 0.1 eV, has peaks of 6.1 at 4.1 eV and 2.5 at 8.8 eV.", "The mean index rises by 0.1955 from 656 to 486 nm, for an Abbe number of 6.4, which doesn't count, since the crystal absorbs at or near those wavelengths.", "Sunlight (AM1.5G) offers 7.7 mA/cm² above the band gap of 2.39 eV, of which a film 500 nm thick on a mirror, with no reflection at its front, absorbs 3.8 by direct transitions. With only the radiative loss of a perfect absorber with that gap, a film's efficiency would be 7.2%.", "Spin–orbit coupling, which is left out, narrows the least direct gap by 0.13 eV, and may move the onsets by as much.", "The remaining notes are on the crystal's structure and ground state.", "The crystal's relaxation moved far from the starting structure."]}, "run_times": {"this_property": ["HSE06 single point with band energies (6 atoms, 75 k-points, bands at 9 k-points): 39 s on 16 vCPUs (Intel Xeon).", "r²SCAN+rVV10 single point with independent-particle optics (6 atoms, 64 k-points, 88 bands, k·p interpolation between the k-points): 34 s on 4 vCPUs (AMD EPYC).", "r²SCAN+rVV10 single point with independent-particle optics (6 atoms, 64 k-points, 1 k-point for the optics, 14 empty bands): 37 s on 4 vCPUs (Intel Xeon).", "Together these used 15 vCPU-minutes."]}}